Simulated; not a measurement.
{"formula": "Cu2V6O15", "space_group": "P-1", "property": "relaxed structure and formation energy", "method": {"name": "r²SCAN+U (U = 1 eV on V)", "program": "dft", "known_error": "On oxides and halides with a U in our tests, it missed measured formation enthalpies by 0.03 eV per atom and volumes by 1% on average. Its competing phases and elements may have used any of our builds. Put on one zero, their energies agreed within 0.13 meV per atom in nine of ten, but about one magnetic run in fifty ended in another state."}, "notes": ["The hull is built from a list of measured and predicted phases of these elements, in the same method. Most of those were relaxed by a learned potential and then loosely by DFT, which in a few left the potential's cell as it was.", "The energies of the metals with a U, and of O₂, F₂ and Cl₂, each have a shift that is fitted to measured formation enthalpies.", "The states at the Fermi level are averaged over about 0.1 eV.", "A label such as V1 counts that element's sites, in the structure's order.", "The formation energy is relative to fcc Cu, V's fitted energy and O₂'s fitted energy.", "r²SCAN binds monovalent Cu in oxides too weakly against divalent Cu and the metal, by about 0.1 eV for each Cu atom in our test against measurement. So it makes Cu₂O unstable against CuO and Cu, though the real one is stable.", "r²SCAN+U can choose the wrong magnetic order, or give one to a crystal that really has none.", "A U can give moments to a compound with one d electron that really has none, as it does the metal SrVO₃, and VO₂, whose ions really pair."], "caution": "Some of these results are doubtful; see the notes after them.", "structure": {"cell": {"a": 3.642, "b": 7.798, "c": 10.055, "alpha": 105.78, "beta": 90.5, "gamma": 103.31}, "sites": [["Cu", "2i", 0.4467, 0.0644, 0.352], ["V", "2i", 0.116, 0.2251, 0.1174], ["V", "2i", 0.2843, 0.5745, 0.4064], ["V", "2i", 0.334, 0.6642, 0.0904], ["O", "1a", 0, 0, 0], ["O", "2i", 0.1139, 0.1943, 0.2739], ["O", "2i", 0.1886, 0.3777, 0.9593], ["O", "2i", 0.2433, 0.4837, 0.5722], ["O", "2i", 0.2597, 0.5207, 0.2248], ["O", "2i", 0.3658, 0.7369, 0.9155], ["O", "2i", 0.4009, 0.7991, 0.4659], ["O", "2i", 0.435, 0.8644, 0.2048]], "relaxed_in": "r²SCAN+U (U = 1 eV on V)", "before_relaxation": {"source": "a calculated one from the Materials Project", "space_group": "P-1", "cell": {"a": 3.702, "b": 7.877, "c": 10.196, "alpha": 105.46, "beta": 90.38, "gamma": 103.35}, "sites": [["Cu", "2i", 0.4826, 0.061, 0.3543], ["V", "2i", 0.1149, 0.2255, 0.1183], ["V", "2i", 0.285, 0.5724, 0.4062], ["V", "2i", 0.332, 0.6625, 0.0884], ["O", "1a", 0, 0, 0], ["O", "2i", 0.1084, 0.1898, 0.2737], ["O", "2i", 0.1898, 0.3795, 0.9634], ["O", "2i", 0.2425, 0.4838, 0.5715], ["O", "2i", 0.2584, 0.5179, 0.226], ["O", "2i", 0.3676, 0.7383, 0.9139], ["O", "2i", 0.4019, 0.8011, 0.4653], ["O", "2i", 0.4325, 0.8654, 0.2041]]}}, "values": {"formation_energy_eV_per_atom": -2.13, "energy_above_hull_meV_per_atom": 15, "band_gap_eV": 0.0, "states_at_fermi_level_per_eV_per_atom": 0.14, "unenhanced_sommerfeld_coefficient_mJ_per_K2_per_mol_of_atoms": 0.32, "density_g_per_cm3": 4.19, "volume_Å3_per_atom": 11.59, "magnetic_order": "ferromagnetic", "kind_of_order_is_decided_in_this_method": false, "net_moment_μB_per_formula_unit": 2.0, "dimensions_of_bonding": 3, "is_polar": false, "nearest_neighbours_Å": {"V–O": 1.63, "Cu–O": 1.83}, "neighbours": {"Cu": "5 O (3 at 1.83 to 2.02 and 2 at 2.60 to 2.62 Å)", "V1": "6 O (4 at 1.66 to 1.89 and 2 at 2.20 to 2.21 Å) [VO₆ octahedron, uneven bonds, angles 72 to 105°]", "V2": "5 O at 1.64 to 1.98 Å [distorted VO₅ square pyramid]", "V3": "6 O (1 at 1.63 and 5 at 1.89 to 2.20 Å) [VO₆ octahedron, uneven bonds, angles 76 to 104°]", "O1": "2 V at 1.78 Å (180° apart)", "O2 and O7": "1 V at 1.64 to 1.66 Å and 2 Cu (1 at 1.86 to 2.02 and 1 at 2.60 to 2.62 Å)", "O3": "4 V (2 at 1.89, 1 at 2.20 and 1 at 2.21 Å, the nearest two 149° apart)", "O4 and O6": "3 V at 1.89 to 1.99 Å", "O5": "3 V (1 at 1.76, 1 at 1.96 and 1 at 2.20 Å, the nearest two 135° apart)", "O8": "1 V at 1.63 Å and 1 Cu at 1.83 Å (V–O–Cu 166°)"}, "shortest_distances_of_other_pairs_Å": {"V–V": 3.06, "Cu–V": 3.12, "Cu–Cu": 3.44}, "lowest_mixture_of_other_formulas": [{"formula": "VO2", "space_group": "P2_1/c", "share_of_atoms": 0.522, "formation_energy_eV_per_atom": -2.465, "structure_is_from": "our own calculations"}, {"formula": "Cu2V2O7", "space_group": "C2/c", "share_of_atoms": 0.478, "formation_energy_eV_per_atom": -1.796, "structure_is_from": "the Materials Project"}], "energy_above_that_mixture_meV_per_atom": 15}, "notes_on_the_results": {"notes": ["DFT reaches this structure both by itself and after a learned potential has taken the relaxation's first steps. No distortion of lower symmetry was looked for, except any that an order of spins or orbitals brings, so the crystal may be unstable against one.", "Through its 5 O, Cu shares an edge with 1 Cu, and corners with 2 Cu (Cu–O–Cu 102°) and 5 V. Through its 6 O, V1 shares edges with 3 V, and corners with 2 Cu and 4 V (V–O–V 115 to 180°). Through its 5 O, V2 shares edges with 2 V, and corners with 2 Cu and 4 V (V–O–V 115 to 147°). Through its 6 O, V3 shares edges with 5 V, and corners with 1 Cu and 3 V (V–O–V 135 to 149°).", "No other structure of this formula was found to lie lower.", "The magnetic order is undecided, since the lowest states are too close to rank with confidence.", "Occupations of the d shells' natural orbitals, out of 1 for each spin, with U = 1 eV on V: V1, majority 0.50, 0.37, 0.34, 0.32, 0.31 and minority 0.35, 0.30, 0.27 × 2, 0.18; V2, majority 0.40, 0.37, 0.34, 0.32, 0.31 and minority 0.35, 0.32, 0.29 × 2, 0.19; V3, majority 0.71, 0.36, 0.32, 0.31, 0.29 and minority 0.33, 0.28, 0.26, 0.24, 0.12.", "The electrons with a U may settle in several states, and this is the lowest that a search found in this cell.", "The crystal comes out as a metal with its U, which suits insulators: a U favours moments, and an order of charges or orbitals that would open a gap can be missed."]}, "run_times": {"relaxation_and_ground_state": ["The learned potential PET-OMat, first guess at the structure, which DFT may not use (23 atoms): 12 s on 4 vCPUs (Intel Xeon).", "r²SCAN+U single point, 5 runs (23 atoms, spin-polarised): from 9 s (24 k-points, light settings) to 36 s (36 k-points) on 4 vCPUs, summing to 2.0 min.", "r²SCAN+U single point, 27 runs: from 6 s (23 atoms, 24 k-points, spin-polarised, light settings) to 2.4 min (23 atoms, 448 k-points, spin-polarised) on 16 vCPUs (AMD EPYC), summing to 21 min.", "r²SCAN+U single point (23 atoms, 384 k-points, spin-polarised): 6 s on one H100 GPU.", "r²SCAN+U search for the lowest filling of the orbitals, 3 runs (23 atoms, 12 k-points, spin-polarised, light settings): 28 s to 2.5 min each on 4 vCPUs, summing to 4.0 min.", "r²SCAN+U relaxation, 3 runs (spin-polarised): from 26 s (23 atoms, 60 k-points, 7 steps) to 2.9 min (23 atoms, 160 k-points, 13 steps) on 16 vCPUs, summing to 5.6 min.", "r²SCAN+U relaxation (23 atoms, 160 k-points, spin-polarised, 14 steps): 11 s on one H100 GPU.", "r²SCAN+U single point with band energies, 2 runs (23 atoms, 448 k-points, spin-polarised): 89 s (bands at 66 k-points) and 1.8 min (bands at 466 k-points) on 16 vCPUs (AMD EPYC).", "Together these used 8.5 vCPU-hours and 16 s of an H100."]}}